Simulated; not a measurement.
{"conductor": "Mo (bcc)", "boundary": "Σ39 (752)[-111] symmetric tilt boundary", "disorientation_deg": 32.2, "series": ["The resistance of grain boundaries in Mo (bcc): symmetric tilt about [-111]", "The resistance of the Σ39 (752)[-111] symmetric tilt boundary in cubic conductors"], "method": "Landauer transmission at zero bias between two semi-infinite perfect crystals, from plane-wave PAW DFT in our DFT code, in r²SCAN, PBEsol and LAK (the meta-GGA of Lebeda, Aschebrock and Kümmel), all on one structure. The junction's potential comes from a slab of 153 atoms, with about 15 Å or more of each crystal, k-points that span 38 Å or more, a Gaussian smearing of 0.1 eV and no search for lower electronic states. The program then solved that slab again with Fermi–Dirac occupations at 300 K, on k-points that it chose for an error of 1% in the resistance (264 inequivalent ones in r²SCAN, where the table of runs counts the first run's). Each crystal's potential comes from a bulk run of its own. The plane waves fade out smoothly around 450 eV in r²SCAN, 300 eV in PBEsol and 570 eV in LAK. The conductance per area, G, is averaged over the electrons' energies at 300 K, with the atoms at rest, and is summed over 582 inequivalent k-points in r²SCAN, which the program refined. With G₁ and G₂ the perfect crystals' ballistic conductances, the specific resistance is 1/G − (1/G₁ + 1/G₂)/2, a formula that takes the arriving electrons' directions to be randomised. 1 fΩ m² is 10⁻¹⁵ Ω m².", "structure_found_by": "The clean boundary is flat, ordered and at 0 K. 2,996 trials on interatomic potentials, ranked by the learned potential PET-MAD, proposed its forms. r²SCAN relaxed the best in a periodic bicrystal, whose boundaries are about 13 Å apart, and this is the lowest that ended soundly, or the simplest that ties with it. It was then set between two perfect crystals at r²SCAN's lattice, which were held at the offset of that bicrystal's grains, and r²SCAN relaxed the 25 Å between them again, in a slab with about 7 Å or more of each.", "tests": "On 15 ordered grain boundaries in 11 conductors, 25 Å of each crystal in the slab changed the resistance by at most 0.5%. Relaxing a region about 10 Å thicker around each of those boundaries changed its resistance by at most 2%. As a second code, SIESTA with TBtrans repeated 200 of our smaller ordered boundaries in PBEsol, on the same structures and by the same formula. Of those, 95 had a guest, and 183 were drawn at random. It gave no result on 2 more. Our DFT code's whole resistance differed from SIESTA's by a median 1.3%, and by at most 20%.", "lab_check": "This method missed its lab check. As a share of what measured polycrystals show for each boundary crossed, which is itself uncertain by up to twofold, the median resistance of clean coincidence boundaries was about 90% in Al, 20% in Cu and 20% in Ni. Against less certain measurements it was about 50% in Au and 80% in Mo. Aluminium's coherent twin resisted 9 times as much as in its one measurement, in each of two programs. Earlier studies by this method missed too, as real boundaries in bulk metals resisted more than the calculated ones.", "results": {"r²SCAN": {"specific_resistance_fOhm_m2": 0.8, "conductance_per_fOhm_m2": 0.6085, "perfect_crystal's_ballistic_conductance_per_fOhm_m2": 1.19, "percent_of_channels_reflected": 48.7, "program's_estimate_of_the_k_sum's_error_in_the_conductance_percent": 0.8}, "PBEsol": {"specific_resistance_fOhm_m2": 0.766, "conductance_per_fOhm_m2": 0.6333, "perfect_crystal's_ballistic_conductance_per_fOhm_m2": 1.23, "percent_of_channels_reflected": 48.5, "program's_estimate_of_the_k_sum's_error_in_the_conductance_percent": 0.8}, "LAK": {"specific_resistance_fOhm_m2": 0.842, "conductance_per_fOhm_m2": 0.5819, "perfect_crystal's_ballistic_conductance_per_fOhm_m2": 1.14, "percent_of_channels_reflected": 49.0, "program's_estimate_of_the_k_sum's_error_in_the_conductance_percent": 0.8}}, "range_across_methods_as_percent_of_their_mean": 9.4, "resistivity_that_one_such_boundary_across_a_line_every_10_nm_would_add_uOhm_cm": {"r²SCAN": 8.0, "PBEsol": 7.66, "LAK": 8.42}, "copper_calculated_likewise": {"boundary": "Σ5 (210)[001] symmetric tilt boundary", "specific_resistance_fOhm_m2": {"r²SCAN": 0.142, "PBEsol": 0.14, "LAK": 0.146}, "this_boundary's_over_that": {"r²SCAN": 5.6, "PBEsol": 5.5, "LAK": 5.8}}, "the_boundary": {"about": "In r²SCAN, for the clean boundary in the periodic bicrystal. A bond joins atoms within 3.8 Å. An atom is disturbed if its neighbours lie, as a root mean square, over a tenth of the shortest bond from their places in either grain.", "lattice_constants_A": [3.151, 3.151, 3.151], "energy_J_m2": 2.092, "excess_volume_A3_per_A2": 0.25, "repeat's_area_A2": 43.8, "the_boundary's_plane_is": "no mirror or glide plane", "disturbed_atoms_per_nm2": 29.7, "net_bonds_missing_per_nm2": 6.8, "shortest_distances_A": {"bicrystal": {"Mo–Mo": 2.42}, "bulk": {"Mo–Mo": 2.73}}}, "its_electrons": {"method": "r²SCAN", "percent_reflected_at_0.15_eV_below_the_Fermi_level_at_it_and_0.15_eV_above": [48, 49, 50], "least_and_most_Bader_charge_e": {"between_the_crystals": {"Mo": [-0.17, 0.13]}, "in_the_lower_crystal": {"Mo": 0.01}}}, "structure": {"repeat_in_the_plane_A": [[2.7287, 0.0, 0.0], [0.0, 16.0659, 0.0]], "lower_crystal": {"fills_the_heights_below_A": 0.148, "vectors_A": [[2.7287, 0.0, 0.0], [0.0, 16.0659, 0.0], [0.9096, -6.7971, 0.3568]], "atoms_A": [["Mo", 0.238, 10.417, 6.391]]}, "atoms_between_A": [["Mo", 1.151, 13.504, 0.332], ["Mo", 2.053, 6.708, 0.68], ["Mo", 0.236, 15.974, 1.037], ["Mo", 1.143, 9.181, 1.394], ["Mo", 2.054, 2.374, 1.75], ["Mo", 0.234, 11.649, 2.112], ["Mo", 1.144, 4.85, 2.456], ["Mo", 2.051, 14.119, 2.828], ["Mo", 0.237, 7.328, 3.173], ["Mo", 1.146, 0.522, 3.536], ["Mo", 2.053, 9.809, 3.895], ["Mo", 0.239, 2.996, 4.247], ["Mo", 1.144, 12.275, 4.617], ["Mo", 2.067, 5.473, 4.943], ["Mo", 0.234, 14.737, 5.333], ["Mo", 1.148, 7.959, 5.662], ["Mo", 2.062, 1.133, 6.032], ["Mo", 0.23, 10.442, 6.408], ["Mo", 1.142, 3.61, 6.741], ["Mo", 2.066, 12.891, 7.131], ["Mo", 0.253, 6.088, 7.409], ["Mo", 1.158, 15.346, 7.843], ["Mo", 2.066, 8.595, 8.147], ["Mo", 0.236, 1.749, 8.506], ["Mo", 1.142, 11.087, 8.968], ["Mo", 2.041, 4.234, 9.251], ["Mo", 0.282, 13.485, 9.645], ["Mo", 1.176, 6.681, 9.82], ["Mo", 2.081, 15.974, 10.342], ["Mo", 0.231, 9.266, 10.621], ["Mo", 1.036, 2.316, 10.933], ["Mo", 2.089, 11.658, 11.655], ["Mo", 0.23, 4.856, 11.825], ["Mo", 1.301, 14.2, 12.042], ["Mo", 2.14, 7.353, 12.106], ["Mo", 1.731, 2.685, 13.281], ["Mo", 0.892, 9.568, 13.322], ["Mo", 2.509, 0.155, 13.635], ["Mo", 1.448, 6.811, 14.357], ["Mo", 0.598, 13.649, 14.424], ["Mo", 2.51, 4.417, 14.962], ["Mo", 1.659, 11.234, 15.101], ["Mo", 0.713, 1.908, 15.628], ["Mo", 2.487, 8.789, 15.915], ["Mo", 1.579, 15.531, 16.184], ["Mo", 0.656, 6.275, 16.739], ["Mo", 2.504, 13.066, 16.921], ["Mo", 1.594, 3.774, 17.413], ["Mo", 0.67, 10.618, 17.665], ["Mo", 2.515, 1.29, 18.073], ["Mo", 1.573, 8.15, 18.43], ["Mo", 0.666, 14.9, 18.724], ["Mo", 2.495, 5.65, 19.181], ["Mo", 1.574, 12.445, 19.449], ["Mo", 0.68, 3.157, 19.874], ["Mo", 2.479, 9.99, 20.19], ["Mo", 1.592, 0.683, 20.558], ["Mo", 0.664, 7.513, 20.929], ["Mo", 2.487, 14.29, 21.247], ["Mo", 1.582, 5.024, 21.654], ["Mo", 0.659, 11.828, 21.969], ["Mo", 2.493, 2.54, 22.352], ["Mo", 1.569, 9.362, 22.7], ["Mo", 0.674, 0.069, 23.052], ["Mo", 2.487, 6.883, 23.419], ["Mo", 1.573, 13.674, 23.763], ["Mo", 0.674, 4.408, 24.134], ["Mo", 2.481, 11.209, 24.478], ["Mo", 1.589, 1.933, 24.835]], "upper_crystal": {"fills_the_heights_above_A": 25.016, "vectors_A": [[-2.7287, 0.0, 0.0], [0.0, -16.0659, 0.0], [-0.9096, 6.7971, 0.3568]], "atoms_A": [["Mo", 2.491, 5.649, 19.129]]}}, "run_times": ["r²SCAN relaxation between two leads, in our DFT code (109 atoms): 25 s on one H200.", "r²SCAN transmission in our DFT code (153 atoms): 1,636 s on one H200.", "PBEsol transmission in our DFT code (153 atoms): 519 s on one H200.", "LAK transmission in our DFT code (153 atoms): 3,156 s on one H200."]}